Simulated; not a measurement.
{"formula": "KSrInCl6", "space_group": "P-31c", "property": "relaxed structure and formation energy", "method": {"name": "r²SCAN+rVV10", "program": "dft"}, "notes": ["A learned potential took the relaxation's first steps, and DFT finished it. No distortion of lower symmetry was looked for, except any that an order of spins or orbitals brings, so the crystal may be unstable against one.", "The hull is built from a list of measured and predicted phases of these elements, in the same method. Most of those were relaxed by a learned potential and then loosely by DFT, which in a few left the potential's cell as it was.", "The formation energy is relative to bcc K, fcc Sr (ferromagnetic in r²SCAN+rVV10, unlike the real metal; the moments lower that metal by about 8 meV per Sr atom), fcc In and Cl₂ molecules.", "Our list of phases has no other structure of this formula, so none was compared.", "The gap of a halide in r²SCAN+rVV10 is typically 25 to 35% too narrow, by our tests."], "structure": {"cell": {"a": 7.131, "c": 12.494}, "sites": [["K", "2b", 0, 0, 0], ["Sr", "2c", "1/3", "2/3", 0.25], ["In", "2d", "2/3", "1/3", 0.25], ["Cl", "12i", 0.0381, 0.3837, 0.6325]], "relaxed_in": "r²SCAN+rVV10", "before_relaxation": {"source": "a calculated one from the Alexandria database", "space_group": "P-31c", "cell": {"a": 7.227, "c": 13.209}, "sites": [["K", "2b", 0, 0, 0], ["Sr", "2c", "1/3", "2/3", 0.25], ["In", "2d", "2/3", "1/3", 0.25], ["Cl", "12i", 0.037, 0.3845, 0.6377]]}}, "values": {"formation_energy_eV_per_atom": -2.119, "energy_above_hull_meV_per_atom": 38, "cohesive_energy_eV_per_atom": 3.61, "band_gap_eV": 4.45, "gap_is_direct": true, "least_direct_gap_eV": 4.45, "density_g_per_cm3": 2.74, "volume_Å3_per_atom": 30.57, "magnetic_order": "none", "dimensions_of_bonding": 3, "is_polar": false, "nearest_neighbours_Å": {"In–Cl": 2.53, "Sr–Cl": 2.89, "K–Cl": 3.09}, "neighbours": {"K": "6 Cl at 3.09 Å [KCl₆ octahedron, angles 86 to 94°]", "Sr": "6 Cl at 2.89 Å [SrCl₆ octahedron, angles 75 to 96°]", "In": "6 Cl at 2.53 Å [InCl₆ octahedron]", "Cl": "1 In at 2.53 Å, 1 Sr at 2.89 Å and 1 K at 3.09 Å"}, "lowest_mixture_of_other_formulas": [{"formula": "K3InCl6", "space_group": "P2_1/c", "share_of_atoms": 0.37, "formation_energy_eV_per_atom": -2.017, "structure_is_from": "the Materials Project"}, {"formula": "SrCl2", "space_group": "Pnma", "share_of_atoms": 0.333, "formation_energy_eV_per_atom": -2.932, "structure_is_by_analogy": true}, {"formula": "InCl3", "space_group": "C2/m", "share_of_atoms": 0.296, "formation_energy_eV_per_atom": -1.461, "structure_is_by_analogy": true}], "energy_above_that_mixture_meV_per_atom": 38}, "notes_on_the_results": {"notes": ["Through its 6 Cl, Sr shares edges with 3 In. Through its 6 Cl, In shares edges with 3 Sr. That count leaves out K.", "The SrCl₂ in the mixture lies 9 meV per atom below a measured form, which is in space group Fm-3m (COD 1541509).", "No moments survive from a start with parallel spins.", "The band gap is direct, at Γ. The valence bands are as high at M, to within 0.01 eV."], "on_the_method": {"known_error": "On compounds with a large volume per atom in our tests, it missed measured formation enthalpies by 0.06 eV per atom and volumes by 1.7% on average. Its competing phases and elements may have used any of our builds. Put on one zero, their energies agreed within 0.13 meV per atom in nine of ten, but about one magnetic run in fifty ended in another state."}}, "run_times": {"relaxation_and_ground_state": ["The learned potential PET-MAD, first guess at the structure, which DFT may not use (18 atoms): 13 s on 4 vCPUs (AMD EPYC).", "r²SCAN+rVV10 single point (18 atoms, 32 k-points, spin-polarised): 7 s on 16 vCPUs (AMD EPYC).", "r²SCAN+rVV10 single point (18 atoms, 75 k-points): 40 s on 4 vCPUs (Intel Xeon).", "r²SCAN+rVV10 relaxation (18 atoms, 32 k-points, 6 steps): 19 s on 16 vCPUs (Intel Xeon).", "r²SCAN+rVV10 single point with band energies, 2 runs (18 atoms, 32 k-points): 8 s (bands at 15 k-points) and 11 s (bands at 25 k-points) on 16 vCPUs (Intel Xeon).", "Together these used 16 vCPU-minutes."]}}